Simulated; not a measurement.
{"formula": "Zr3Te2", "space_group": "I4/mmm", "property": "Bader charges", "method": {"name": "r²SCAN+rVV10, with Bader's analysis of the density", "program": "our DFT code", "known_error": "In our tests on over 100 crystals, our DFT code's and VASP's mean charges of an element differed by 0.01 e in the median, and by about 0.3 e at most, in perchlorates, where our DFT code's match a calculation with all the electrons."}, "notes": ["Sites are numbered by element in the order of the structure's list, and are given only where an element's atoms differ by 0.05 e or more.", "A Bader charge is not an oxidation state: in a salt it's usually smaller, and in an alloy it also counts how the atoms share the space.", "Our own script averages the atoms' charges, and gives any maximum of the density on a bond between two like atoms of a non-metal or metalloid to those atoms.", "Electrons between the atoms, as in an electride, count as an atom's unless the density has a maximum there.", "The values leave out spin–orbit coupling."], "values": {"mean_charges_e": {"Zr": 0.75, "Te": -1.12}, "charges_of_unlike_sites_e": {"Zr1": 0.71, "Zr2": 0.77}, "mean_basin_volumes_Å3": {"Zr": 19.8, "Te": 34.3}}, "structure": {"cell": {"a": 3.754, "c": 18.174}, "sites": [["Zr", "2a", 0, 0, 0], ["Zr", "4e", 0, 0, 0.4018], ["Te", "4e", 0, 0, 0.1668]], "relaxed_in": "r²SCAN+rVV10", "starting_structure": "a calculated one from the Alexandria database"}, "ground_state": {"method": "r²SCAN+rVV10", "program": "our DFT code", "energy_above_hull_meV_per_atom": 43, "magnetic_order": "none"}, "run_times": {"this_property": ["Our DFT code, r²SCAN+rVV10 single point with Bader charges (5 atoms, 675 k-points): 10 s on 4 vCPUs (AMD EPYC)."]}}